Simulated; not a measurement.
{"material": "amorphous Si₉₅B₅ oxide", "family": "silicate glasses and oxynitrides", "design": {"base": "Si", "second": "B", "second_percent": 5, "third": null, "third_percent": 0, "fourth": null, "fourth_percent": 0, "nitrogen": 0}, "nominal_atomic_percent": {"B": 1.68, "O": 66.39, "Si": 31.93}, "method": "The learned potential PET-MAD-S 1.6 cooled 6 melts of about 101 atoms (starting temperature 4400 to 4500 K) at 97 to 120 K/ps, with its pressure corrected to DFT's, to 45% of their starting temperature, and then to 300 K in a few ps. r²SCAN+rVV10 then relaxed each glass's atoms and volume at 0 K. Springs kept the hot anions from pairing. So fast a quench leaves more disorder than a real glass has, and the composition may really crystallise or unmix. VASP then calculated the cells in r²SCAN+rVV10 at one k-point, without spin. A cell counts as relaxed if no force is over 0.15 eV/Å. A learned potential proposes how the ions follow a strain or a field, and directions in which it slides are pinned. That can leave one cell's modulus a fifth too high. The moduli are Voigt's averages, an upper bound. Neighbours are counted within 1.32 times the cation's usual distance to its three nearest anions, and their means are over the cations. The mean bond length averages each kind of bond's median. The formation energy is from the elements' crystals and molecules, whose runs had their own cutoff and k-meshes, with no correction. The electrons' responses are plain r²SCAN's. The spectrum is of independent electrons on a finer mesh, with the empty bands raised by HSE06's shift. Tauc's line is fitted where α is 30,000 to 200,000 per cm, and no gap is given where it ends well below the cells' lowest transitions. The index is at 633 nm, from ε∞ in a finite field, with that spectrum's dispersion.", "check_against_measurements": {"summary": "Against measurements on dense films and bulk glasses of oxides and oxynitrides, this method's mean error, and its root-mean-square error in a change, were: density 1% low and 5% (45 cases); Young's modulus 18% low and 21% (29 cases); index 1% high and 3% (34 cases); dielectric constant κ 3% low and 37% (76 cases); Tauc gap 13% low and 23% (31 cases, and 1 with no value). Over amorphous materials of all sorts, they were 1% high and 2% for 50 bond lengths, and 1% high and 13% for 53 coordination numbers. No formation energy or thermal conductivity was compared.", "properties": {"density": {"bar": "met", "least_change_taken_as_resolved": "12%"}, "Young's modulus": {"bar": "missed, with an error in a change of 21% (23% among films), against a bar of 11% and 64% for predicting no change", "least_change_taken_as_resolved": "26%"}, "refractive index": {"bar": "missed, with an error in a change of 4.1% among films, against a bar of 3.5% and 19% for predicting no change", "least_change_taken_as_resolved": "7%"}, "dielectric constant κ": {"bar": "missed, with an error in a change of 37% (45% among films), against a bar of 15% and 90% for predicting no change", "least_change_taken_as_resolved": "57%"}, "Tauc gap": {"bar": "missed, with an error in a change of 23%, against a bar of 9% and 39% for predicting no change", "least_change_taken_as_resolved": "26%"}, "mean bond length": {"bar": "missed, with an error in a change of 2.7% among films, against a bar of 2% and 22% for predicting no change", "least_change_taken_as_resolved": "4%"}, "mean coordination number": {"bar": "missed, with an error in a change of 13% (15% among films), against a bar of 10% and 69% for predicting no change", "least_change_taken_as_resolved": "17%"}}}, "density_g_per_cm3": {"mean": 2.239, "standard_error": 0.033, "cells": 6}, "youngs_modulus_gpa": {"mean": 64.511, "standard_error": 3.129, "cells": 6}, "refractive_index": {"mean": 1.462, "standard_error": 0.008, "cells": 4}, "static_dielectric_constant": {"mean": 3.731, "standard_error": 0.096, "cells": 4}, "tauc_gap_ev": {"mean": 8.222, "standard_error": 0.051, "cells": 4}, "mean_coordination": {"mean": 3.951, "standard_error": 0.01, "cells": 6}, "mean_bond_length_angstrom": {"mean": 1.611, "standard_error": 0.002, "cells": 6}, "formation_energy_ev_per_atom": {"mean": -2.948, "standard_error": 0.008, "cells": 6}, "reuss_lower_bound_on_youngs_modulus_gpa": 55.776, "neighbours": {"B": {"O": {"number": 3.0, "median_distance_angstrom": 1.365}}, "O": {"B": {"number": 0.075, "median_distance_angstrom": 1.365}, "Si": {"number": 1.925, "median_distance_angstrom": 1.621}}, "Si": {"O": {"number": 4.0, "median_distance_angstrom": 1.621}}}, "spectrum": {"note": "Near and below the gap it includes the defect states that so fast a quench leaves.", "photon_energy_ev": [7.2, 7.7, 8.2, 8.7, 9.2, 9.7, 10.2, 10.7, 11.2], "epsilon_2": [0.001, 0.011, 0.043, 0.102, 0.265, 0.608, 0.929, 1.179, 1.625]}, "notes_on_the_results": {"remarks": ["HSE06's highest filled and lowest empty levels at Γ, which may be a defect's, lie 7.25, 7.17, 7.31, 7.12 eV apart in the cells. It puts the six levels on each side of the gap 1.15 eV further apart, on average, than r²SCAN does.", "Tauc's line is fitted to the cells' mean r²SCAN spectrum of independent electrons, raised by that much, where α is 30,000 to 200,000 cm⁻¹. α first reaches 10,000 cm⁻¹ at 8.20 eV and 100,000 cm⁻¹ at 9.40 eV.", "The cells' own indices are 1.448, 1.474, 1.477, 1.447, and those cells' mean density is 2.207 g/cm³."]}, "run_times": ["melt and quench on the learned potential PET-MAD-S 1.6, 6 runs (99 to 101 atoms): 8,815 to 9,599 s each on 4 vCPUs (AMD EPYC).", "r²SCAN+rVV10 relaxation in VASP, 6 runs (99 to 101 atoms): 222 to 418 s each on 16 vCPUs (AMD EPYC, Intel Xeon).", "r²SCAN response to a field in VASP, 4 runs (101 atoms): 760 to 2,223 s each on 16 vCPUs (AMD EPYC, Intel Xeon).", "r²SCAN response to a field in VASP (again, by damped steps, as the Born charges had missed their sum rule), 2 runs (101 atoms): 896 to 1,574 s each on 16 vCPUs (AMD EPYC, Intel Xeon).", "r²SCAN+rVV10 force constants in VASP, 4 runs (101 atoms): 462 to 653 s each on 16 vCPUs (Intel Xeon).", "r²SCAN+rVV10 elastic constants in VASP, 6 runs (99 to 101 atoms): 602 to 1,124 s each on 16 vCPUs (AMD EPYC, Intel Xeon).", "HSE06 levels in VASP, 4 runs (101 atoms): 121 to 210 s each on 16 vCPUs (AMD EPYC, Intel Xeon).", "r²SCAN optical spectrum in VASP, 4 runs (101 atoms): 443 to 631 s each on 16 vCPUs (AMD EPYC, Intel Xeon)."]}